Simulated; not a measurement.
{"formula": "C", "space_group": "R-3m", "property": "electron–phonon coupling and superconductivity", "method": {"name": "An attempt at harmonic phonons and their coupling to the electrons by linear response in r²SCAN, without spin–orbit coupling", "program": "dft", "known_error": "In our tests on 39 superconductors it gave 0.3 to 5.5 times the measured transition temperature, and typically 1.3 times, on 20 its λ was typically 1.5 times the value inferred from experiment, and a few metals that hardly superconduct, or don't, got transitions of up to 12 K."}, "notes": ["The run wasn't on the structure given, but on the one to which it relaxes again in r²SCAN without dispersion forces."], "caution": "The crystal's structure or ground state is in some doubt; see the notes after the results.", "structure": {"cell": {"a": 2.455, "c": 10.049}, "sites": [["C", "6c", 0, 0, 0.1667]], "relaxed_in": "r²SCAN+rVV10", "starting_structure": "a measured one from the Crystallography Open Database"}, "values": {"electron_phonon_coupling_lambda": null, "superconducting_temperature_K": null}, "ground_state": {"method": "r²SCAN+rVV10", "program": "dft", "energy_above_hull_meV_per_atom": 0, "magnetic_order": "none"}, "notes_on_the_results": {"notes": ["No value is given. On its mesh of k-points, and without spin–orbit coupling, r²SCAN gives it a gap of about 0.7 eV, so the linear response wasn't started. The crystal may be a semiconductor, or a semimetal whose small pockets that mesh misses.", "The remaining notes are on the crystal's structure and ground state.", "The ground state's bands, in r²SCAN+rVV10, touch or overlap only slightly, and that functional can close a real gap."]}, "run_times": {"this_property": ["r²SCAN single point (2 atoms, 675 k-points): 4 s on 4 vCPUs (AMD EPYC).", "r²SCAN relaxation, 2 runs (2 atoms): 5 s (1,323 k-points, 7 steps) and 10 s (2,048 k-points, 6 steps) on 4 vCPUs.", "Together these used 76 vCPU-seconds."]}}